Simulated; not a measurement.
{"material": "amorphous Hf₆₂Al₂₇La₁₁ oxide", "nominal_atomic_percent": {"Al": 9.61, "Hf": 22.06, "La": 3.91, "O": 64.41}, "how_its_cells_were_made": "The learned potential PET-MAD-S 1.6 cooled 6 melts of about 103 atoms (starting temperature 4200 to 4400 K) at 93 to 96 K/ps, with its pressure corrected to DFT's, to 45% of their starting temperature, and then to 300 K in a few ps. VASP, in r²SCAN+rVV10 without spin, then relaxed each glass's atoms and volume at 0 K. Springs kept the hot anions from pairing. So fast a quench leaves more disorder than a real glass has, and the composition may really crystallise or unmix.", "cell": "Number 4 of 6. One cell's values scatter about the glass's.", "atoms_in_the_cell": {"Al": 10, "Hf": 23, "La": 4, "O": 67}, "structure": {"method": "A learned potential's quench, last relaxed in r²SCAN+rVV10 by our DFT code.", "cubic_cell_side_angstrom": 10.835, "positions_angstrom": {"Al": [[1.85, 7.71, 10.42], [1.85, 5.99, 2.3], [8.99, 2.02, 10.49], [6.87, 6.55, 5.84], [8.5, 1.16, 5.16], [6.25, 5.47, 8.07], [5.49, 0.9, 6.66], [9.52, 9.36, 5.02], [8.73, 7.97, 7.35], [6.0, 9.08, 1.47]], "Hf": [[3.78, 3.49, 2.24], [4.72, 2.89, 9.37], [10.66, 4.05, 5.5], [0.88, 1.35, 3.61], [4.15, 8.31, 6.82], [3.06, 3.29, 5.46], [10.14, 5.75, 8.76], [9.52, 8.21, 0.1], [6.69, 9.18, 4.33], [7.6, 4.78, 0.23], [4.29, 6.29, 10.84], [2.8, 5.54, 7.97], [6.73, 8.23, 9.44], [8.13, 3.25, 7.52], [9.31, 3.19, 2.55], [1.66, 7.09, 4.96], [9.54, 10.72, 8.42], [5.04, 6.71, 3.34], [6.04, 1.39, 1.12], [1.29, 9.81, 6.42], [3.77, 10.38, 9.5], [0.94, 0.07, 0.36], [8.91, 10.76, 2.36]], "La": [[1.15, 2.48, 8.39], [8.78, 6.56, 3.2], [6.49, 3.5, 4.44], [3.79, 10.81, 3.82]], "O": [[5.33, 10.17, 5.76], [1.81, 0.21, 5.02], [10.57, 1.33, 10.09], [4.7, 6.14, 7.32], [4.27, 4.38, 4.16], [8.8, 7.45, 9.19], [2.88, 9.84, 7.69], [2.55, 6.94, 1.0], [8.76, 9.01, 3.41], [3.88, 4.68, 9.69], [8.38, 4.68, 9.14], [4.27, 2.45, 0.54], [9.08, 4.5, 4.26], [3.25, 3.47, 7.56], [7.57, 4.26, 2.19], [1.7, 5.1, 5.78], [2.22, 9.42, 10.57], [1.88, 0.32, 2.13], [8.06, 1.01, 0.76], [8.77, 6.39, 0.84], [9.92, 9.34, 6.85], [6.74, 10.46, 2.57], [8.47, 1.7, 8.81], [7.95, 10.36, 5.38], [5.11, 9.01, 8.53], [5.34, 2.07, 2.84], [10.02, 0.24, 4.33], [1.2, 2.58, 5.84], [7.25, 4.92, 6.53], [6.62, 5.79, 4.24], [5.49, 7.66, 5.27], [7.62, 9.01, 0.33], [4.75, 8.87, 2.95], [4.9, 1.03, 8.38], [7.03, 1.78, 6.28], [10.33, 9.65, 1.37], [2.14, 4.38, 1.75], [3.0, 6.63, 3.55], [7.88, 9.53, 8.27], [5.26, 8.02, 0.21], [9.98, 6.64, 7.06], [6.54, 2.98, 10.66], [2.93, 8.78, 5.21], [0.32, 8.57, 4.94], [5.15, 10.59, 0.37], [0.4, 0.48, 7.48], [6.24, 6.04, 9.85], [9.32, 2.46, 5.96], [10.11, 4.01, 7.52], [10.35, 1.4, 1.97], [6.72, 7.71, 2.61], [2.73, 2.34, 3.6], [8.16, 1.81, 3.5], [7.0, 7.13, 7.58], [4.46, 1.89, 5.63], [0.2, 3.25, 3.59], [1.16, 4.93, 8.89], [8.14, 7.81, 5.47], [2.45, 1.04, 9.87], [9.3, 3.54, 0.48], [0.26, 7.05, 10.27], [6.1, 3.68, 8.23], [2.27, 7.29, 6.95], [0.45, 6.31, 3.33], [10.46, 9.64, 9.73], [3.08, 7.1, 9.35], [4.88, 5.36, 1.72]]}}, "density": {"method": "The volume that VASP's r²SCAN+rVV10 gave after the learned potential's quench.", "known_error": "It was 4% from the measured density (root mean square) in 45 oxide glasses and dense films.", "g_per_cm3": 7.84}, "thermal_conductivity": {"method": "Calculated by the harmonic theory of Allen and Feldman, in r²SCAN+rVV10 without spin, by our plane-wave PAW DFT code. That relaxed the cell's atoms again at its volume, to 0.003 eV/Å, and found its force constants by perturbation theory, at 500 eV and Γ. They were interpolated to 4×4×4 wavevectors, with the long-ranged forces of the Born charges. A mode's diffusivity sums its couplings to the others by the heat flux, and we gave that sum's delta function a Gaussian's standard deviation of 1.2 meV, which is four spacings of the lower half of the modes. The modes have Bose–Einstein statistics, and the structure is frozen at every temperature. Anharmonicity, the long free paths of sound waves, any electrons' heat and a film's interfaces are left out.", "known_error": "It usually reads low, and it failed its check on films. For about 55 bulk oxide glasses at room temperature, it gave a median 0.8 of the measured value, and 0.65 to 1.1 for eight in ten. About a quarter of those were measured as diffusivities, which we multiplied by our own heat capacities. For 19 oxide and nitride films the median was 0.8 too, but that range was 0.5 to 1.6, and it predicted the changes between one laboratory's films no better than assuming none. In–Zn and In–Ga–Zn oxides read 0.45 to 0.75, and no oxide of Hf or Zr could be checked. Other temperatures are nearly unchecked, and the cold values can be much lower still, as Si₃N₄'s was at 100 K.", "at_300_k_w_per_m_k": 0.811, "along_x_y_and_z_at_300_k_w_per_m_k": [0.831, 0.823, 0.779], "by_temperature_w_per_m_k": {"100 K": 0.366, "150 K": 0.524, "200 K": 0.649, "250 K": 0.743, "300 K": 0.811, "400 K": 0.897, "500 K": 0.945, "600 K": 0.974}}, "dielectric_response": {"method": "Perturbation theory in r²SCAN+rVV10 by our DFT code, on a shifted 2×2×2 mesh, with the ions' part from the harmonic modes at Γ. One soft mode can dominate that part in a cell.", "known_error": "These weren't themselves checked against measurements. In 356 oxide cells both constants were a median 2% above those of a method in VASP, whose static constant erred by about 25% against measured oxides. That one was 1.6 to 1.8 times too high for five of nine films with much La or Zr, and only 0.4 to 0.6 of the four highest measured constants, those of Nb₂O₅, SrTa₂O₆, LaLuO₃ and a bismuth borate.", "electronic_dielectric_constant": 4.01, "static_dielectric_constant": 16.3, "mean_born_charges_e": {"Al": 2.99, "Hf": 4.79, "La": 4.22, "O": -2.34}}, "run_times": ["r²SCAN+rVV10 relaxation, perturbation theory with a field and Allen–Feldman sums in our DFT code (104 atoms): 878 s on 16 vCPUs (AMD EPYC)."]}